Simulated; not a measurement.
{"formula": "Sc2Pd8As", "space_group": "P4/mmm", "property": "optical response and colour of a metal", "method": {"name": "r²SCAN", "program": "dft", "known_error": "In our tests on 21 metals, its reflectance near 633 nm missed the measured one by 4 percentage points in the median, but by 19 to 28 in copper, TiN and AuAl₂, and in an earlier test by 38 in VN."}, "notes": ["The spectrum is that of independent particles, without local fields or spin–orbit coupling. The free electrons' damping isn't calculated, but taken as 0.1 eV. The transitions between bands are smeared by 0.1 eV, and their lifetimes, which would smooth peaks and dips, are left out.", "A reflectance is a flat surface's at normal incidence, and the colour is that of its mirror reflection in daylight. They and ε are means over polarisations. The film is free-standing and has that mean ε, and the sunlight is AM1.5G. The sphere is far smaller than the wavelength, and a value for a range is a mean over photon energy. The dip is the lowest clear local minimum from 390 to 750 nm, and its place is only rough.", "The lowest plasmon is taken as the first energy at which ε₁ rises through zero with an ε₂ under 2, or under 5 if that zero is sharp."], "values": {"unscreened_plasma_energy_of_free_electrons_eV": 3.26, "least_unscreened_plasma_energy_over_polarisations_eV": 2.28, "polarisation_of_plasmon_and_onset": "across c", "lowest_plasmon_eV": null, "interband_onset_eV": null, "reflectance_percent": {"450 nm": 60, "550 nm": 58, "633 nm": 58, "650 nm": 56}, "permittivity_at_633_nm": {"ε1": 11, "ε2": 31}, "dip_in_reflectance": {"wavelength_nm": 740, "reflectance_percent": 54}, "interband_ε2": {"0.5 eV": 24, "0.75 eV": 15, "1 eV": 16, "1.25 eV": 33, "1.5 eV": 31, "2 eV": 33, "3 eV": 14, "5 eV": 7.9}, "colour_CIELAB": {"L*": 81, "a*": 1, "b*": -1, "C*": 1}, "sunlight_absorbed_by_an_opaque_piece_percent": 44, "daylight_through_a_10_nm_film_percent": 15, "width_of_hyperbolic_range_eV": 0.0, "absorption_of_a_small_sphere_in_water_um2_per_um3": {"400 to 700 nm": 12, "700 to 1350 nm": 3.2}, "mean_interband_ε2_from_800_to_2500_nm": 24}, "structure": {"cell": {"a": 3.999, "c": 10.913}, "sites": [["Sc", "2g", 0, 0, 0.3229], ["Pd", "2e", 0, 0.5, 0.5], ["Pd", "2h", 0.5, 0.5, 0.3201], ["Pd", "4i", 0, 0.5, 0.1376], ["As", "1c", 0.5, 0.5, 0]], "relaxed_in": "r²SCAN", "starting_structure": "a guess, made by putting other elements into another crystal's structure, and relaxing or resizing it with learned potentials"}, "ground_state": {"method": "r²SCAN", "program": "dft", "energy_above_hull_meV_per_atom": 0, "magnetic_order": "none"}, "notes_on_the_results": {"notes": ["The free electrons' plasma energy is 3.26 eV (3.7 across c and 2.3 along c). The plasmon is given for light polarised across c, where the crystal conducts best. That polarisation's ε₁ first rises through zero at 0.69 eV, but with an ε₂ of 11 that is too damped to count as a plasmon. That polarisation has no plasmon up to 24 eV.", "Up to 8 eV, the mean ε₂ of the transitions between bands has local peaks of 38 at 1.4 eV and 34 at 2.0 eV. For light polarised across c, the ε₂ of the transitions between bands is already over 1 at 0.3 eV, the lowest energy that is looked at, so no onset is given.", "At 633 nm, depending on the polarisation, it reflects 59% across c and 56% along c, a contrast of 3 points.", "The absorption of a small sphere of it in water has no strong, clear peak between 0.5 and 5 eV, but rises to 68 μm² per μm³ by 5 eV. The sphere's plasmon needs ε₁ near −3.5 and a small ε₂.", "From 0.3 eV, the lowest energy that is looked at, to 0.69 eV, ε₁ is negative for one polarisation and positive for another, and that is the widest of several such stretches. But to count as hyperbolic it has to be larger in size than ε₂ in both, and no such range is 0.05 eV wide. Within that stretch it comes nearest at 0.44 eV, where ε is −47 + 35i across c and 31 + 42i along c."]}, "run_times": {"this_property": ["r²SCAN single point with independent-particle optics (11 atoms, 324 k-points, 162-point k-mesh for the optics, 195 bands, k·p interpolation between the k-points): 2.6 min on 4 vCPUs (AMD EPYC)."]}}